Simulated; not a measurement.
{"formula": "HfTi2C", "space_group": "R-3m", "property": "orbital make-up of the electronic states", "method": {"name": "r²SCAN, with Löwdin's projections of the states", "program": "our DFT code", "known_error": "In our tests on 61 crystals, our DFT code and VASP agreed within 0.05 eV on a centre and 1 point on a share nine times in ten, but another choice of orbitals often changes a share by 10 to 60% of itself, and typically moves a centre by 0.1 eV, or by 0.3 for an early metal's d and 0.7 for a metal's p."}, "notes": ["Our DFT code projects the states on free atoms' orbitals, made orthogonal by Löwdin's method, and our own script averages over energy, so counts and shares are approximate.", "A shell's centre is the mean energy of the middle 80% of its filled states, over all its element's atoms, and its marks are the means around their 10% and 90% points. Its count includes its share of the bonds, so a formally empty shell has one too.", "Energies are from the Fermi level, and states are counted down to −17 eV. A shell may have gaps between its marks, so its centre is a mean and needn't be a level. Weight in a distant band can pull a mark far out, and the centre too.", "Densities of states are of both spins, and are converged to about 5%, except beside narrow peaks and in dips. Those at the Fermi level are averaged over about 0.1 eV, so beside a steep edge they take in its tail.", "The rest of the states lies in shells that aren't named, such as most elements' outer s, or in no orbital, as between the atoms. Most metals' empty p shells aren't projected on, so their neighbours' counts and shares take in part of that weight.", "These states are calculated without spin–orbit coupling, which would split Hf 5d."], "structure": {"cell": {"a": 3.067, "c": 22.647}, "sites": [["Hf", "3a", 0, 0, 0], ["Ti", "6c", 0, 0, 0.2187], ["C", "3b", 0, 0, 0.5]], "relaxed_in": "r²SCAN", "starting_structure": "a calculated one from the Alexandria database"}, "values": {"filled_shells": {"Hf 5d": {"electrons_per_atom": 3.1, "centre_eV": -1.3, "lower_mark_eV": -3.0, "upper_mark_eV": -0.3}, "Ti 3d": {"electrons_per_atom": 2.8, "centre_eV": -2.02, "lower_mark_eV": -5.8, "upper_mark_eV": -0.3}, "C 2p": {"electrons_per_atom": 3.4, "centre_eV": -3.38, "lower_mark_eV": -4.8, "upper_mark_eV": -2.1}}, "states_at_the_fermi_level_per_eV_per_atom": 0.69, "mean_states_per_eV_per_atom_in_ranges_from_the_fermi_level": {"−1.5 to 0 eV": 0.89, "−0.3 to 0 eV": 0.9, "0 to 0.3 eV": 0.95, "0 to 1.5 eV": 0.75}, "shares_at_the_fermi_level_percent": {"Ti 3d": 55, "Hf 5d": 35, "C 2p": 3, "the rest": 7}, "states_at_the_fermi_level_per_eV_per_atom_of_its_element": {"Hf 5d": 0.97, "Ti 3d": 0.75, "C 2p": 0.08}}, "ground_state": {"method": "r²SCAN", "program": "our DFT code", "energy_above_hull_meV_per_atom": 89, "magnetic_order": "none"}, "notes_on_the_results": {"notes": ["Within 1.5 eV of the Fermi level the density of states, per eV and atom and averaged over about 0.1 eV, is highest (1.35) at −0.30 eV. It stays above half of that from −0.62 to −0.08 eV. Within 1.5 eV of the Fermi level it is lowest (0.44) at +1.30 eV."]}, "run_times": {"this_property": ["Our DFT code, r²SCAN single point with density of states (4 atoms, 13×13×13 k-mesh, 25×25×25 k-mesh for the density of states): 16 s on 16 vCPUs (AMD EPYC)."]}}